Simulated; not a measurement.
{"formula": "Nb2NiCu", "space_group": "P4/mmm", "property": "Bader charges", "method": {"name": "r²SCAN, with Bader's analysis of the density", "program": "our DFT code", "known_error": "In our tests on over 100 crystals, our DFT code's and VASP's mean charges of an element differed by 0.01 e in the median, and by about 0.3 e at most, in perchlorates, where our DFT code's match a calculation with all the electrons."}, "notes": ["A Bader charge is not an oxidation state: in a salt it's usually smaller, and in an alloy it also counts how the atoms share the space.", "Our own script averages the atoms' charges, and gives any maximum of the density on a bond between two like atoms of a non-metal or metalloid to those atoms.", "Electrons between the atoms, as in an electride, count as an atom's unless the density has a maximum there."], "values": {"mean_charges_e": {"Nb": 0.71, "Ni": -0.76, "Cu": -0.66}, "mean_basin_volumes_Å3": {"Nb": 14.6, "Ni": 14.4, "Cu": 14.0}}, "structure": {"cell": {"a": 3.854, "c": 3.873}, "sites": [["Nb", "2e", 0, 0.5, 0.5], ["Ni", "1a", 0, 0, 0], ["Cu", "1c", 0.5, 0.5, 0]], "relaxed_in": "r²SCAN", "starting_structure": "a calculated one from the Alexandria database"}, "ground_state": {"method": "r²SCAN", "program": "our DFT code", "energy_above_hull_meV_per_atom": 108, "magnetic_order": "none"}, "run_times": {"this_property": ["Our DFT code, r²SCAN single point with Bader charges (4 atoms, 3,456 k-points): 21 s on 4 vCPUs (AMD EPYC)."]}}